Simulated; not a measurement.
{"formula": "HgGa4Sb4Te", "space_group": "R3m", "property": "point defect", "of": {"defect": "Co on Ga's site", "site": ["Ga", "3a", 0, 0, 0.196]}, "method": {"name": "r²SCAN+rVV10 supercell at one k-point, searched from several starting structures in PBEsol, corrected for its size, and set against HSE06's band edges", "program": "VASP 6.6.1, with our DFT code for the band edges and the permittivity, and pydefect 0.10.1 for the correction", "known_error": "Twenty-nine levels of Ti to Cu, nearly all in tetrahedral semiconductors, were 0.2 eV from measured ones on average, but both in gaps of over 3.5 eV were 0.8 too high; formation energies were 0.5 eV off for Schottky and Frenkel pairs, nearly all in halides, and a like calculation of neutral oxygen vacancies was 0.8 eV off."}, "notes": ["Where Co has a partly filled d or f shell, its levels are less sure, since r²SCAN misplaces such a shell.", "An electron that might trap itself beside it wasn't sought. Only the nearest neighbours are listed, so longer bonds may be left out.", "The remaining notes are on the crystal's structure and ground state.", "Without spin–orbit coupling, a narrow gap in r²SCAN+rVV10 of a compound of Sb, Te, Hg or Tl can be too wide as well as too narrow.", "With spin–orbit coupling a gap in r²SCAN+rVV10 is usually too narrow, so it needn't be nearer the real one than the gap without."], "caution": "Some of these results are doubtful; see the notes after them.", "structure": {"cell": {"a": 4.352, "c": 54.059}, "sites": [["Hg", "3a", 0, 0, 0], ["Ga", "3a", 0, 0, 0.196], ["Ga", "3a", 0, 0, 0.3993], ["Ga", "3a", 0, 0, 0.594], ["Ga", "3a", 0, 0, 0.7976], ["Sb", "3a", 0, 0, 0.0502], ["Sb", "3a", 0, 0, 0.245], ["Sb", "3a", 0, 0, 0.4483], ["Sb", "3a", 0, 0, 0.8466], ["Te", "3a", 0, 0, 0.6425]], "relaxed_in": "r²SCAN+rVV10", "starting_structure": "a calculated one, made by putting other elements into a structure from the Materials Project or the Crystallography Open Database and relaxing it with the learned potential PET-OMat"}, "values": {"host_band_gap_eV": 0.57, "stable_charges": [0, -1], "further_charges_may_be_stable": true, "transition_levels": [{"charges": "0/-1", "above_valence_band_eV": null, "below_conduction_band_eV": null}], "formation_energy_with_fermi_level_at_valence_band_top_eV": {"0": null, "-1": 1.76, "-2": 2.49}, "formation_energy_with_fermi_level_in_mid_gap_eV": 1.48, "growth_for_these_energies": {"favours_the_defect": "most", "chemical_potentials_from_elements_at_0_K_eV": {"Co": -0.61, "Ga": -0.41}, "in_equilibrium_with": ["the phases into which the crystal would decompose, in its place", "elemental Sb", "solid GaSb from the Materials Project", "solid CoSb₃ from the Materials Project"]}, "unpaired_electrons": {"-1": 3}}, "ground_state": {"method": "r²SCAN+rVV10", "program": "our DFT code", "energy_above_hull_meV_per_atom": 15, "magnetic_order": "none"}, "notes_on_the_results": {"notes": ["Charges from +2 to −4 were calculated, in a supercell of 70 atoms whose images lie 11.5 Å apart. There, at one mean-value k-point, away from Γ, VASP relaxed 38 defect structures with PBEsol, and then, with r²SCAN+rVV10, the best at each charge that the defect held. A relaxation stops, often at its first step in the second functional, once it is predicted to gain under 4 meV more in the first or 8 meV in the second, and that gain is counted. One that runs out of steps may have up to 50 meV left. The size correction (after Kumagai and Oba) uses a static permittivity of 15.3 to 15.4 by axis, from our DFT code's perturbation theory with r²SCAN. That functional gives this crystal a direct gap of only 0.22 eV, so the permittivity is a rough one, from a coarse k-mesh that avoids the points of high symmetry. Of three sites it is on the one that is lowest at a charge of 0, by 0.06 and 0.06 eV in PBEsol. Its other charges were started only there, and on another site its levels may differ. Of the four sites that Ga has, only three were calculated.", "Aligned by the mean electrostatic potential, HSE06's valence-band top lies 0.16 eV below r²SCAN+rVV10's, and its conduction-band bottom 0.22 eV above r²SCAN+rVV10's, whose gap is 0.20 eV with the supercell's settings. Spin–orbit coupling is left out, and may narrow that gap by up to a few tenths of an eV. Unless it is said below, a deep level stays put while those edges move, so its depth changes by that edge's shift.", "The level (0/−1) isn't given: a further hole may well be held like the one before it, but this method can't show how deeply. It isn't known whether the defect can turn positive.", "At a charge of −1, with three unpaired electrons and 84% of the atoms' spin on one Co, it has 4 Sb at 2.54 Å, where Ga had 4 Sb at 2.66 Å.", "These energies put the crystal 15 meV per atom above its competing phases of other formulas, which is within the functional's error, so it is taken as level with them, which narrows the chemical potentials' range or fixes them.", "These further numbers aren't settled. By r²SCAN+rVV10's own states, at +2, +1, 0, −1, −2, −3 and −4, (0/−1) lies 0.03 eV inside the valence band. A carrier in a wide orbital is counted from its band edge there, and moves with it from r²SCAN to HSE06. The energy of so spread a hole depends on the cell. At its one k-point, the perfect crystal's highest filled level lies 0.22 eV below the valence-band top.", "These numbers aren't settled, and are only for information. With the Fermi level at the valence-band top, the formation energy came out at 3.21 eV at a charge of +2, 1.74 eV or less at 0 and 5.53 eV at −4. A bound isn't a run's energy, but that of the next charge with a weakly bound carrier added."]}, "run_times": {"this_property": ["Our DFT code, r²SCAN single point, 2 runs (10 atoms): 8 s (49 k-points) and 14 s (169 k-points) on 4 vCPUs (AMD EPYC).", "Our DFT code, r²SCAN single point with band energies, 3 runs (10 atoms, 100 k-points): from 12 s (bands at 3 k-points) to 18 s (bands at 55 k-points) on 4 vCPUs (AMD EPYC), summing to 47 s.", "Our DFT code, HSE06 single point with band energies, 2 runs (10 atoms, 64 k-points, bands at 3 k-points): 2.3 to 2.4 min each on 16 vCPUs (AMD EPYC).", "Our DFT code, r²SCAN single point with band energies (10 atoms, 100 k-points, bands at 4 k-points): 12 s on 4 vCPUs (Intel Xeon 6975P-C).", "Our DFT code, r²SCAN DFPT permittivity and Born charges with their ground state (10 atoms, 25 k-points): 5.8 min on 4 vCPUs (AMD EPYC 9R45).", "Our DFT code, r²SCAN DFPT Γ-point phonons with their ground state (10 atoms, 25 k-points): 52 min on 4 vCPUs (Intel Xeon 6975P-C).", "pydefect, finite-size charge corrections, 37 runs: 2 to 4 s each on 4 vCPUs, summing to 89 s.", "Its runs, timed or not, include those on the perfect crystal, and any on an element, but not those behind its hull of competing phases."]}}